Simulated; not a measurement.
{"formula": "Sr2TeS", "space_group": "R-3m", "property": "band gap", "method": {"name": "HSE06, without phonons or spin–orbit coupling, but for the values that name the coupling", "program": "dft", "known_error": "In our tests on 150 semiconductors to which it gave 1 to 4 eV, HSE06 missed the measured gap by 0.3 eV on average, and was up to about 1 eV too narrow in ionic ones."}, "notes": ["The change that spin–orbit coupling makes to the gap is from HSE06 made self-consistent with it.", "In our tests on 16 gaps under 4 eV, HSE06 with the coupling was 0.2 eV narrower than measured on average, and it can be 1 eV narrower in an ionic crystal.", "Coordinates of k are in the reciprocal axes of the conventional cell."], "structure": {"cell": {"a": 4.47, "c": 22.08}, "sites": [["Sr", "6c", 0, 0, 0.2421], ["Te", "3a", 0, 0, 0], ["S", "3b", 0, 0, 0.5]], "relaxed_in": "r²SCAN+rVV10", "starting_structure": "a calculated one from the Alexandria database"}, "values": {"band_gap_eV": 2.41, "gap_type": "indirect", "valence_top_at": "Γ", "conduction_bottom_at": "zone-boundary point k = (0, 0.5, 1)", "least_direct_gap_eV": 3.1, "least_direct_gap_at": "zone-boundary point k = (0, 0.5, 1)", "band_gap_with_spin_orbit_eV": 2.15, "least_direct_gap_with_spin_orbit_eV": 3.0}, "ground_state": {"method": "r²SCAN+rVV10", "program": "dft", "energy_above_hull_meV_per_atom": 42, "band_gap_eV": 1.98, "band_gap_with_spin_orbit_eV": 1.75, "magnetic_order": "none"}, "run_times": {"this_property": ["HSE06 single point with band energies (4 atoms, 75 k-points, bands at 2 k-points): 13 s on 16 vCPUs (AMD EPYC).", "HSE06 single point (4 atoms, 32 k-points): 6 s on 16 vCPUs (AMD EPYC).", "HSE06+SOC single point (4 atoms, 32 k-points): 24 s on 16 vCPUs (AMD EPYC).", "Together these used 11 vCPU-minutes."]}}